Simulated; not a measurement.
{"formula": "LaBS3", "space_group": "C2/m", "property": "refractive index and optical absorption", "method": {"name": "r²SCAN by independent particles, moved to HSE06's gap, without excitons, local fields, phonons or spin–orbit coupling", "program": "dft", "known_error": "In our tests on 54 crystals with direct gaps over 1.2 eV, it missed the refractive index measured below the gap by 3% on average, while Abbe numbers were about a quarter too high, and absorption near the edge was often only half the measured."}, "notes": ["Local fields, which are strong in a molecule or a molecular ion, would lower the index most along its bonds, and can halve the birefringence. r²SCAN misplaces the f levels of La, so the transitions from or to them are unreliable.", "The onsets share the error of HSE06's gap. In our tests on 150 semiconductors to which it gave 1 to 4 eV, HSE06 missed the measured gap by 0.3 eV on average, and was up to about 1 eV too narrow in ionic ones.", "The remaining notes are on the crystal's structure and ground state.", "The gap in r²SCAN is typically 20 to 30% too narrow, by our tests."], "caution": "The crystal's structure or ground state is in some doubt; see the notes after the results.", "values": {"refractive_index_at_long_wavelengths": 2.58, "electronic_permittivity": 6.64, "refractive_index_at_589_nm": 2.74, "refractive_index_at_589_nm_by_polarisation": {"at 35° from c": 2.66, "at 37° from a": 2.76, "along b": 2.78}, "birefringence_at_long_wavelengths": 0.109, "birefringence_at_589_nm": 0.122, "abbe_number": 13, "onset_of_direct_absorption_at_1_per_μm_eV": 3.09, "onset_above_band_gap_eV": 0.24, "onset_of_direct_absorption_at_10_per_μm_eV": 3.58, "direct_absorption_at_589_nm_per_μm": 0, "efficiency_of_an_ideal_solar_cell_0.5_μm_thick_by_direct_absorption_percent": 4.1}, "structure": {"cell": {"a": 10.349, "b": 8.309, "c": 4.576, "beta": 91.94}, "sites": [["La", "4i", 0.2012, 0, 0.7372], ["B", "4g", 0, 0.3394, 0], ["S", "4i", 0.4025, 0, 0.2108], ["S", "8j", 0.1187, 0.2101, 0.2243]], "relaxed_in": "r²SCAN", "starting_structure": "a calculated one from the Alexandria database"}, "ground_state": {"method": "r²SCAN", "program": "dft", "energy_above_hull_meV_per_atom": 101, "magnetic_order": "none"}, "notes_on_the_results": {"notes": ["Every transition is moved up by 0.55 eV, which makes the least direct gap 2.86 eV, as in HSE06. That is also its band gap, to within 0.02 eV.", "The transition across r²SCAN's least direct gap, at Γ, is forbidden or nearly so: its Kane energy 2|p|²/m is under 0.01 eV. The first transition at that point whose mean Kane energy is 1 eV or more lies 1.42 eV higher.", "Some polarisation reaches 1 per μm at 2.98 eV, and at 3.25 eV all of them do, a spread of 0.26 eV. The first polarisation lies at 7° from a and the last at 14° from c, 85° apart.", "Up to 10 eV, the mean ε₂, smoothed by 0.1 eV, has a peak of 9.8 at 6.3 eV.", "Sunlight (AM1.5G) offers 2.7 mA/cm² above the band gap of 2.85 eV, of which a film 500 nm thick on a mirror, with no reflection at its front, absorbs 1.7. With only the radiative loss of a perfect absorber with that gap, a film's efficiency would be 4.1%.", "The remaining notes are on the crystal's structure and ground state.", "The crystal lies 101 meV per atom above another structure of this formula, one built by analogy with a form of PrBS₃, in space group Pna2_1."]}, "run_times": {"this_property": ["HSE06 single point with band energies (10 atoms, 54 k-points, bands at 6 k-points): 19 s on 16 vCPUs (Intel Xeon).", "r²SCAN single point with independent-particle optics (10 atoms, 90 k-points, 95 bands, k·p interpolation between the k-points): 86 s on 4 vCPUs (Intel Xeon).", "r²SCAN single point with independent-particle optics (10 atoms, 90 k-points, 1 k-point for the optics, 41 empty bands): 22 s on 4 vCPUs (Intel Xeon).", "Together these used 12 vCPU-minutes."]}}